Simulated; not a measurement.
{"formula": "BaMo3O10", "space_group": "P2_1/c", "property": "orbital make-up of the electronic states", "method": {"name": "r²SCAN, with Löwdin's projections of the states", "program": "our DFT code", "known_error": "In our tests on 61 crystals, our DFT code and VASP agreed within 0.05 eV on a centre and 1 point on a share nine times in ten, but another choice of orbitals often changes a share by 10 to 60% of itself, and typically moves a centre by 0.1 eV, or by 0.3 for an early metal's d and 0.7 for a metal's p."}, "notes": ["Our DFT code projects the states on free atoms' orbitals, made orthogonal by Löwdin's method, and our own script averages over energy, so counts and shares are approximate.", "A shell's centre is the mean energy of the middle 80% of its filled states, over all its element's atoms, and its marks are the means around their 10% and 90% points. Its count includes its share of the bonds, so a formally empty shell has one too.", "What a shell has below the lowest energy that is counted, as in the 2s bands of N, O and F, is left out, so its count can be short.", "Energies are from the valence-band top, and states are counted down to −12 eV, or −17 for Ba 5p. A shell may have gaps between its marks, so its centre is a mean and needn't be a level. Weight in a distant band can pull a mark far out, and the centre too.", "The shares of the highest filled and the lowest empty state are means over any states that are degenerate with them. Those within 0.3 eV can differ, since a flatter band nearby can outweigh that state.", "The rest of the states lies in shells that aren't named, such as most elements' outer s, or in no orbital, as between the atoms. Most metals' empty p shells aren't projected on, so their neighbours' counts and shares take in part of that weight.", "The empty d shell of Ba is projected on for the shares, and not for the counts.", "The d shell of Ba is wide enough to take in part of the neighbours' states, so its weight in the filled states can be too high.", "These states are calculated without spin–orbit coupling, which would split Ba 5p.", "The remaining notes are on the crystal's structure and ground state.", "The gap in r²SCAN is typically 20 to 30% too narrow, by our tests."], "structure": {"cell": {"a": 7.063, "b": 7.572, "c": 15.136, "beta": 106.34}, "sites": [["Ba", "4e", 0.1778, 0.1276, 0.3165], ["Mo", "4e", 0.2817, 0.1371, 0.6002], ["Mo", "4e", 0.3296, 0.6475, 0.6348], ["Mo", "4e", 0.3479, 0.6276, 0.4148], ["O", "4e", 0.1068, 0.1468, 0.6608], ["O", "4e", 0.111, 0.6113, 0.6617], ["O", "4e", 0.1464, 0.1297, 0.4877], ["O", "4e", 0.189, 0.6153, 0.3066], ["O", "4e", 0.1961, 0.636, 0.4909], ["O", "4e", 0.3439, 0.6127, 0.1195], ["O", "4e", 0.3662, 0.1205, 0.1149], ["O", "4e", 0.4318, 0.1128, 0.929], ["O", "4e", 0.4332, 0.6394, 0.9157], ["O", "4e", 0.4953, 0.135, 0.7577]], "relaxed_in": "r²SCAN", "starting_structure": "a calculated one from the Materials Project"}, "values": {"filled_shells": {"Ba 5p": {"electrons_per_atom": 5.9, "centre_eV": -10.09, "lower_mark_eV": -10.2, "upper_mark_eV": -9.4}, "Mo 4d": {"electrons_per_atom": 3.3, "centre_eV": -3.84, "lower_mark_eV": -5.3, "upper_mark_eV": -2.3}, "O 2p": {"electrons_per_atom": 4.8, "centre_eV": -2.13, "lower_mark_eV": -4.7, "upper_mark_eV": -0.4}}, "shares_within_0.3_eV_of_the_valence_band_top_percent": {"O 2p": 97, "Mo 4d": 1, "the rest": 2}, "shares_within_0.3_eV_of_the_conduction_band_bottom_percent": {"Mo 4d": 67, "O 2p": 29, "Ba 5d": 1, "the rest": 3}, "shares_of_the_highest_filled_state_percent": {"O 2p": 97, "Mo 4d": 1, "Ba 5d": 1, "the rest": 2}, "shares_of_the_lowest_empty_state_percent": {"Mo 4d": 68, "O 2p": 27, "Ba 5d": 2, "the rest": 3}}, "ground_state": {"method": "r²SCAN", "program": "our DFT code", "energy_above_hull_meV_per_atom": 6, "magnetic_order": "none"}, "notes_on_the_results": {"notes": ["The highest energy at which Ba 5p holds most of the states is −10.00 eV, and the next band begins 4.05 eV above that.", "The remaining notes are on the crystal's structure and ground state.", "The crystal's relaxation began in space group P2_1 with 56 atoms in the primitive cell, and ended within 0.03 Å of the higher symmetry of space group P2_1/c."]}, "run_times": {"this_property": ["Our DFT code, r²SCAN single point with density of states, 2 runs (56 atoms, 48 k-points, 256-point k-mesh for the density of states): 6.9 to 13 min each on 16 vCPUs.", "Of these, the runs added for the analysis of the shells used 1.8 vCPU-hours.", "Of these, the runs added for the analysis of the band edges used 3.5 vCPU-hours."]}}